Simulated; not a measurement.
{"formula": "Zr5Si4", "space_group": "P4_12_12", "property": "Raman spectrum", "method": {"name": "harmonic modes at Γ, from force constants by perturbation theory in r²SCAN", "program": "The DFT code, with our own scripts for the modes and their symmetries", "known_error": "In our tests on 8 metals, half of 23 measured Raman lines were met within 2.1%, but three were 13 to 15% off."}, "notes": ["Only a few kinds of bond are examined in naming a mode's motion, so it may also stretch others.", "The lines' areas aren't calculated.", "The k-points can move a metal's low modes far: in our tests a denser mesh raised one by half in one metal, and made a large imaginary one real in another."], "caution": "Some of these results are doubtful; see the notes after them.", "structure": {"cell": {"a": 7.14, "c": 13.063}, "sites": [["Zr", "4a", 0.1758, 0.1758, 0], ["Zr", "8b", 0.0009, 0.6485, 0.714], ["Zr", "8b", 0.0012, 0.855, 0.1233], ["Si", "8b", 0.052, 0.3, 0.8116], ["Si", "8b", 0.1479, 0.7951, 0.9279]], "relaxed_in": "r²SCAN", "starting_structure": "a calculated one from the Materials Project"}, "values": {"lines_allowed_by_symmetry": 66, "strongest_line_cm-1": null, "strongest_line_percent_of_area": null, "strongest_line_efficiency_1e-9_per_cm_per_sr": null, "total_efficiency_1e-9_per_cm_per_sr": null, "lines": [{"frequency_cm-1": 85, "symmetry": "B1", "kinetic_energy_and_motion": "Zr 85%, Si 15%"}, {"frequency_cm-1": 91, "symmetry": "B2", "kinetic_energy_and_motion": "Zr 82%, Si 18%"}, {"frequency_cm-1": 97, "symmetry": "A1", "kinetic_energy_and_motion": "Zr 84%, Si 16%"}, {"frequency_cm-1": 120, "symmetry": "E", "kinetic_energy_and_motion": "Zr 91%"}, {"frequency_cm-1": 125, "symmetry": "A1", "kinetic_energy_and_motion": "Zr 89%"}, {"frequency_cm-1": 128, "symmetry": "B1", "kinetic_energy_and_motion": "Zr 91%"}, {"frequency_cm-1": 129, "symmetry": "B2", "kinetic_energy_and_motion": "Zr 98%"}, {"frequency_cm-1": 129, "symmetry": "E", "kinetic_energy_and_motion": "Zr 93%"}, {"frequency_cm-1": 137, "symmetry": "E", "kinetic_energy_and_motion": "Zr 94%"}, {"frequency_cm-1": 139, "symmetry": "A1", "kinetic_energy_and_motion": "Zr 89%"}, {"frequency_cm-1": 141, "symmetry": "E", "kinetic_energy_and_motion": "Zr 88%"}, {"frequency_cm-1": 143, "symmetry": "B2", "kinetic_energy_and_motion": "Zr 88%"}, {"frequency_cm-1": 146, "symmetry": "E", "kinetic_energy_and_motion": "Zr 92%"}, {"frequency_cm-1": 148, "symmetry": "B1", "kinetic_energy_and_motion": "Zr 94%"}, {"frequency_cm-1": 152, "symmetry": "E", "kinetic_energy_and_motion": "Zr 88%"}, {"frequency_cm-1": 152, "symmetry": "B1", "kinetic_energy_and_motion": "Zr 81%, Si 19%"}, {"frequency_cm-1": 156, "symmetry": "A1", "kinetic_energy_and_motion": "Zr 94%"}, {"frequency_cm-1": 161, "symmetry": "E", "kinetic_energy_and_motion": "Zr 91%"}, {"frequency_cm-1": 163, "symmetry": "E", "kinetic_energy_and_motion": "Zr 83%, Si 17%"}, {"frequency_cm-1": 165, "symmetry": "B1", "kinetic_energy_and_motion": "Zr 90%"}, {"frequency_cm-1": 165, "symmetry": "B2", "kinetic_energy_and_motion": "Zr 93%"}, {"frequency_cm-1": 172, "symmetry": "B2", "kinetic_energy_and_motion": "Zr 78%, Si 22%"}, {"frequency_cm-1": 173, "symmetry": "A1", "kinetic_energy_and_motion": "Zr 93%"}, {"frequency_cm-1": 176, "symmetry": "E", "kinetic_energy_and_motion": "Zr 90%"}, {"frequency_cm-1": 182, "symmetry": "A1", "kinetic_energy_and_motion": "Zr 83%, Si 17%"}, {"frequency_cm-1": 185, "symmetry": "B1", "kinetic_energy_and_motion": "Zr 93%"}, {"frequency_cm-1": 188, "symmetry": "E", "kinetic_energy_and_motion": "Zr 89%"}, {"frequency_cm-1": 190, "symmetry": "B2", "kinetic_energy_and_motion": "Zr 93%"}, {"frequency_cm-1": 195, "symmetry": "E", "kinetic_energy_and_motion": "Zr 81%, Si 19%"}, {"frequency_cm-1": 199, "symmetry": "E", "kinetic_energy_and_motion": "Zr 89%"}, {"frequency_cm-1": 202, "symmetry": "E", "kinetic_energy_and_motion": "Zr 82%, Si 18%"}, {"frequency_cm-1": 204, "symmetry": "B1", "kinetic_energy_and_motion": "Zr 92%"}, {"frequency_cm-1": 212, "symmetry": "A1", "kinetic_energy_and_motion": "Zr 90%"}, {"frequency_cm-1": 219, "symmetry": "E", "kinetic_energy_and_motion": "Zr 82%, Si 18%"}, {"frequency_cm-1": 223, "symmetry": "B1", "kinetic_energy_and_motion": "Zr 74%, Si 26%"}, {"frequency_cm-1": 226, "symmetry": "B2", "kinetic_energy_and_motion": "Zr 84%, Si 16%"}, {"frequency_cm-1": 243, "symmetry": "E", "kinetic_energy_and_motion": "Si 65%, Zr 35%; stretches Zr–Si"}, {"frequency_cm-1": 246, "symmetry": "A1", "kinetic_energy_and_motion": "Si 80%, Zr 20%; stretches Zr–Si"}, {"frequency_cm-1": 248, "symmetry": "B1", "kinetic_energy_and_motion": "Si 66%, Zr 34%; stretches Zr–Si"}, {"frequency_cm-1": 251, "symmetry": "B2", "kinetic_energy_and_motion": "Si 70%, Zr 30%; stretches Zr–Si"}, {"frequency_cm-1": 251, "symmetry": "E", "kinetic_energy_and_motion": "Si 71%, Zr 29%; stretches Zr–Si"}, {"frequency_cm-1": 265, "symmetry": "B1", "kinetic_energy_and_motion": "Si 82%, Zr 18%; stretches Zr–Si"}, {"frequency_cm-1": 268, "symmetry": "B2", "kinetic_energy_and_motion": "Si 79%, Zr 21%; stretches Zr–Si"}, {"frequency_cm-1": 269, "symmetry": "A1", "kinetic_energy_and_motion": "Si 78%, Zr 22%; stretches Zr–Si"}, {"frequency_cm-1": 271, "symmetry": "E", "kinetic_energy_and_motion": "Si 77%, Zr 23%; stretches Zr–Si"}, {"frequency_cm-1": 281, "symmetry": "E", "kinetic_energy_and_motion": "Si 80%, Zr 20%; stretches Zr–Si"}, {"frequency_cm-1": 298, "symmetry": "E", "kinetic_energy_and_motion": "Si 92%; stretches Zr–Si"}, {"frequency_cm-1": 301, "symmetry": "A1", "kinetic_energy_and_motion": "Si 90%; stretches Zr–Si"}, {"frequency_cm-1": 305, "symmetry": "B1", "kinetic_energy_and_motion": "Si 88%; stretches Zr–Si"}, {"frequency_cm-1": 308, "symmetry": "E", "kinetic_energy_and_motion": "Si 86%; stretches Zr–Si"}, {"frequency_cm-1": 312, "symmetry": "B2", "kinetic_energy_and_motion": "Si 89%; stretches Zr–Si"}, {"frequency_cm-1": 341, "symmetry": "A1", "kinetic_energy_and_motion": "Si 96%; stretches Zr–Si"}, {"frequency_cm-1": 348, "symmetry": "E", "kinetic_energy_and_motion": "Si 93%; stretches Zr–Si"}, {"frequency_cm-1": 352, "symmetry": "B2", "kinetic_energy_and_motion": "Si 94%; stretches Zr–Si"}, {"frequency_cm-1": 352, "symmetry": "E", "kinetic_energy_and_motion": "Si 90%; stretches Zr–Si"}, {"frequency_cm-1": 357, "symmetry": "B1", "kinetic_energy_and_motion": "Si 85%; stretches Zr–Si"}, {"frequency_cm-1": 368, "symmetry": "E", "kinetic_energy_and_motion": "Si 88%; stretches Zr–Si"}, {"frequency_cm-1": 370, "symmetry": "B1", "kinetic_energy_and_motion": "Si 91%; stretches Zr–Si"}, {"frequency_cm-1": 373, "symmetry": "A1", "kinetic_energy_and_motion": "Si 88%; stretches Zr–Si"}, {"frequency_cm-1": 377, "symmetry": "B2", "kinetic_energy_and_motion": "Si 94%; stretches Zr–Si"}, {"frequency_cm-1": 381, "symmetry": "E", "kinetic_energy_and_motion": "Si 87%; stretches Zr–Si"}, {"frequency_cm-1": 390, "symmetry": "B1", "kinetic_energy_and_motion": "Si 90%; stretches Zr–Si"}, {"frequency_cm-1": 392, "symmetry": "E", "kinetic_energy_and_motion": "Si 93%; stretches Zr–Si"}, {"frequency_cm-1": 399, "symmetry": "E", "kinetic_energy_and_motion": "Si 89%; stretches Zr–Si"}, {"frequency_cm-1": 401, "symmetry": "B2", "kinetic_energy_and_motion": "Si 90%; stretches Zr–Si"}, {"frequency_cm-1": 401, "symmetry": "A1", "kinetic_energy_and_motion": "Si 88%; stretches Zr–Si"}], "optical_modes_by_where_symmetry_allows_them": {"Raman": "13A1 + 14B1 + 13B2", "infrared": "13A2", "Raman and infrared": "26E"}}, "ground_state": {"method": "r²SCAN", "program": "dft", "energy_above_hull_meV_per_atom": 0, "magnetic_order": "none"}, "notes_on_the_results": {"notes": ["In r²SCAN the crystal has no gap, so any laser would be in resonance.", "A separate calculation of its harmonic spectrum, by frozen waves, found no imaginary mode at its own wavevectors."]}, "run_times": {"this_property": ["r²SCAN DFPT Γ-point phonons with their ground state (36 atoms, 128 k-points): 2.5 h on 16 vCPUs (AMD EPYC)."]}}